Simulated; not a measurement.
{"formula": "BaIrH5", "space_group": "Pna2_1", "property": "electric field gradients and quadrupole couplings", "method": {"name": "r²SCAN", "program": "dft", "known_error": "These runs use's own PAW data, which differ from the ground state's."}, "notes": ["The gradients are for atoms at rest. Vzz is the tensor's principal value of largest size. A coupling is the size of eQVzz/h, for the isotope's tabulated quadrupole moment Q (Stone, IAEA, INDC(NDS)-0833, 2021). A site's number counts its element's sites in the structure's order.", "Spin–orbit coupling is left out, which can move the gradients at and beside Ir. In our tests it moved some heavy elements' by next to nothing, and Bi's in Bi₂Se₃ by over half.", "Our tests had no ²H.", "The remaining notes are on the crystal's structure and ground state.", "The gap in r²SCAN is typically 20 to 30% too narrow, by our tests.", "With spin–orbit coupling a gap in r²SCAN is usually too narrow, so it needn't be nearer the real one than the gap without."], "structure": {"cell": {"a": 9.578, "b": 6.847, "c": 4.934}, "sites": [["Ba", "4a", 0.1869, 0.1466, 0], ["Ir", "4a", 0.0433, 0.6474, 0.0088], ["H", "4a", 0.0208, 0.5554, 0.3375], ["H", "4a", 0.0783, 0.7885, 0.7541], ["H", "4a", 0.089, 0.8206, 0.2156], ["H", "4a", 0.1167, 0.2664, 0.5058], ["H", "4a", 0.2051, 0.551, 0.0027]], "relaxed_in": "r²SCAN", "starting_structure": "a guess, made by putting other elements into another crystal's structure, and relaxing or resizing it with learned potentials"}, "values": {"sites": {"Ba": {"Vzz_1e21_V_per_m2": 5.82, "asymmetry": 0.62, "isotope": "137Ba", "quadrupole_coupling_size_MHz": 33.2, "highest_NQR_line_MHz": 17.6}, "Ir": {"Vzz_1e21_V_per_m2": -28.4, "asymmetry": 0.23, "Vzz_axis": "towards a neighbouring H", "isotope": "191Ir", "quadrupole_coupling_size_MHz": 561, "highest_NQR_line_MHz": 283}, "H1": {"Vzz_1e21_V_per_m2": 1.44, "asymmetry": 0.23, "isotope": "2H", "quadrupole_coupling_size_MHz": 0.099, "highest_NQR_line_MHz": 0.08}, "H2": {"Vzz_1e21_V_per_m2": 1.41, "asymmetry": 0.04, "isotope": "2H", "quadrupole_coupling_size_MHz": 0.098, "highest_NQR_line_MHz": 0.074}, "H3": {"Vzz_1e21_V_per_m2": 1.4, "asymmetry": 0.09, "isotope": "2H", "quadrupole_coupling_size_MHz": 0.097, "highest_NQR_line_MHz": 0.075}, "H4": {"Vzz_1e21_V_per_m2": 1.26, "asymmetry": 0.2, "isotope": "2H", "quadrupole_coupling_size_MHz": 0.087, "highest_NQR_line_MHz": 0.07}, "H5": {"Vzz_1e21_V_per_m2": 1.12, "asymmetry": 0.08, "isotope": "2H", "quadrupole_coupling_size_MHz": 0.077, "highest_NQR_line_MHz": 0.059}}}, "ground_state": {"method": "r²SCAN", "program": "dft", "energy_above_hull_meV_per_atom": 0, "magnetic_order": "none"}, "notes_on_the_results": {"notes": ["By Löwdin's projections in the DFT code, Ir's d orbitals hold 7.99 electrons, and dxy + dx²−y² − (dxz + dyz)/2 − dz² is −0.06, with z along the axis of Vzz. These counts move charge from anions to cations, so they compare only between sites with like neighbours, and to about 0.03 electron. A positive imbalance makes Vzz more positive, but uneven p orbitals, which aren't counted, often outweigh it.", "The gradient at Ir is less sure than the known error says."]}, "run_times": {"this_property": ["r²SCAN single point with electric field gradients (28 atoms, 120 k-points): 26 s on 4 vCPUs (Intel Xeon).", "r²SCAN single point (28 atoms, 120 k-points): 20 s on 16 vCPUs (Intel Xeon).", "Together these used 7.1 vCPU-minutes."]}}